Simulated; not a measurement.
{"formula": "Ag2Ga2Te3Se", "space_group": "C2", "property": "electronic permittivity and Born charges", "method": {"name": "HSE06 perturbation theory, with the ions held, on the structure from r²SCAN+rVV10", "program": "dft", "known_error": "In our tests of HSE06 on 19 crystals without moments, the electronic permittivity was typically 2% from the measured one, and at worst 35% too low."}, "notes": ["Those differ slightly, which adds to the error of any difference between the runs, and can by itself fail a check.", "The indices and the reflectance, at normal incidence, hold well below the gap and above the vibrations, and the polarisability is by Clausius and Mossotti's relation. A single permittivity is a mean over directions, and the single index and the reflectance follow from the mean electronic permittivity. The principal indices are listed lowest first, and the birefringence is their spread.", "Tensors have x along a and y in the plane of a and b, and a Born tensor is that of the atom at its site's listed position, with a row for each direction of the field. An element's sites are numbered in the structure's order.", "The structure's stability wasn't tested in HSE06.", "The values leave out spin–orbit coupling.", "The remaining notes are on the crystal's structure and ground state.", "r²SCAN+rVV10 puts Cu's and Ag's filled d levels too high, so such a compound's gap is typically 0.6 to 1.1 eV too narrow, and can close.", "With spin–orbit coupling a gap in r²SCAN+rVV10 is usually too narrow, so it needn't be nearer the real one than the gap without."], "caution": "Some of these results are doubtful; see the notes after them.", "values": {"electronic_permittivity": 8.41, "refractive_index": 2.9, "principal_refractive_indices": [2.896, 2.897, 2.907], "birefringence": 0.011, "reflectance_below_the_gap": 0.237, "electronic_polarisability_Å3_per_formula_unit": 39.0, "electronic_permittivity_tensor": [[8.41, 0, 0.03], [0, 8.39, 0], [0.03, 0, 8.43]], "born_charges_e": [{"site": "Ag", "mean": 1.11, "tensor": [[0.95, 0.05, -0.08], [-0.03, 1.21, -0.03], [-0.07, -0.12, 1.17]]}, {"site": "Ga", "mean": 2.66, "tensor": [[2.75, 0.17, 0.12], [-0.16, 2.58, 0.31], [0.06, -0.33, 2.64]]}, {"site": "Te1", "mean": -1.75, "tensor": [[-1.22, 0, -0.11], [0, -1.63, 0], [-0.16, 0, -2.4]]}, {"site": "Te2", "mean": -1.75, "tensor": [[-1.64, -0.43, -0.21], [-0.55, -1.93, -0.27], [-0.18, -0.23, -1.67]]}, {"site": "Se", "mean": -2.3, "tensor": [[-2.92, 0, 0.45], [0, -2.08, 0], [0.54, 0, -1.89]]}]}, "structure": {"cell": {"a": 13.197, "b": 6.291, "c": 6.198, "beta": 117.02}, "sites": [["Ag", "4c", 0.1179, 0, 0.857], ["Ga", "4c", 0.1218, 0.4778, 0.3822], ["Te", "2a", 0, 0.7118, 0], ["Te", "4c", 0.2499, 0.7345, 0.7341], ["Se", "2b", 0, 0.2663, 0.5]], "relaxed_in": "r²SCAN+rVV10", "starting_structure": "a calculated one from the Open Quantum Materials Database"}, "ground_state": {"method": "r²SCAN+rVV10", "program": "dft", "energy_above_hull_meV_per_atom": 9, "magnetic_order": "none"}, "notes_on_the_results": {"notes": ["The field's k-mesh was a little too coarse. So HSE06's response is corrected by two thirds of the change that r²SCAN shows from that mesh to a converged one, since HSE06's electronic permittivity changed by about that share in our tests. Uncorrected, the mean electronic permittivity is 8.20.", "Where the gap without exact exchange is narrow or closed, as it is here, HSE06's electronic permittivity can be far off."]}, "run_times": {"this_property": ["HSE06 single point (8 atoms, 32 k-points): 24 s on 16 vCPUs (AMD EPYC).", "HSE06 DFPT permittivity and Born charges with their ground state (8 atoms, 32 k-points): 21 min on 16 vCPUs (AMD EPYC).", "HSE06 DFPT permittivity and Born charges with their ground state (8 atoms, 128 k-points): 40 min on 32 vCPUs (AMD EPYC).", "r²SCAN DFPT permittivity and Born charges with their ground state, 2 runs (8 atoms): 74 s (32 k-points) and 4.0 min (128 k-points) on 16 vCPUs (AMD EPYC).", "r²SCAN DFPT permittivity and Born charges with their ground state (8 atoms, 180 k-points, further k-points of its own for the field's response): 3.7 min on 16 vCPUs (AMD EPYC).", "Together these used 30 vCPU-hours."]}}